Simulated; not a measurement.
{"formula": "Tl3VS4", "space_group": "I-43m", "property": "a U for most anions' p and metals' d shells, and the gap", "method": {"name": "ACBN0, starting from the crystal as relaxed in r²SCAN+rVV10", "program": "Octopus 16.4; Quantum ESPRESSO 7.5", "run_in": "PBEsol+U by ACBN0", "as_run": ["Octopus calculated a U, less its J, for each shell below, from its own orbitals and occupations by ACBN0, self-consistently in PBEsol, without spin or spin–orbit coupling and with no atom moved."], "by_quantity": ["band gap: PBEsol with ACBN0's U's"], "in_general": "ACBN0 gives most anions' p shells and most metals' filled or filling d shells a U, from their Hartree–Fock energy, self-consistently in PBEsol without spin–orbit coupling. Its orbitals aren't orthogonalised, which can change gaps by 1 eV. A magnet starts from its ground state's order, and its orbitals' states aren't searched. On 67 crystals, four magnetic, our tests missed measured gaps by 0.5 eV on average, and by up to 2.4. Octopus calculates the U's and the bands, and Quantum ESPRESSO checks the gap with the same U's. Our own scripts read the gaps from them."}, "notes": ["Octopus calculated a U, less its J, for each shell below, from its own orbitals and occupations by ACBN0, self-consistently in PBEsol, without spin or spin–orbit coupling and with no atom moved.", "Hubbard U: Tl 5d 13.86, V 3d 0.51 and S 3p 3.63 eV. No other shell gets one. A state counts towards a U by its share on that shell, so the U is smaller, often by half, where the shell's band mixes with another.", "The band edges were sought on the k-mesh, and at the ground state's own edges and nearest valleys."], "values": {"band_gap_by_ACBN0_in_eV": 2.03, "mean_U_of_the_most_electronegative_anion's_p_shell_by_ACBN0_in_eV": 3.6}, "structure": {"cell": {"a": 7.503}, "sites": [["Tl", "6b", 0, 0.5, 0.5], ["V", "2a", 0, 0, 0], ["S", "8c", 0.1657, 0.1657, 0.1657]], "relaxed_in": "r²SCAN+rVV10", "starting_structure": "a measured one from the Crystallography Open Database"}, "notes_on_the_results": {"notes": ["Band gap: those U's give 2.03 eV (Quantum ESPRESSO, which checks it, gives 2.02 eV). It is direct. In plain PBEsol, on the same structure, the gap is 1.91 eV."]}, "run_times": {"this_calculation": ["Octopus, PBEsol ACBN0 self-consistent DFT+U ground state with a second run without U (8 atoms, 4×4×4 k-mesh, 38×38×38 real-space grid): 26 min on 16 vCPUs (Intel Xeon)."]}}